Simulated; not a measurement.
{"formula": "FrAuPaTe3", "space_group": "Cmcm", "property": "altermagnetism and spin splitting", "method": {"name": "r²SCAN+rVV10", "program": "dft", "known_error": "Its classing of a given order agreed with a second analysis for all 137 antiferromagnets in our tests, so it is as sure as the calculated order and structure."}, "notes": ["The values leave out spin–orbit coupling.", "The remaining notes are on the crystal's structure and ground state.", "Nearly all the compounds of Fr from which the hull is built are copies of like elements' compounds, so a missing competing phase is likelier than usual.", "Few compounds of Pa have been made, so a missing competing phase is likelier than usual.", "A partly filled 5f shell has several states in r²SCAN, and a calculation can end in one that is up to 0.1 eV per atom above the lowest, with another gap and another ranking of the magnetic orders.", "The moments on protactinium are the spins alone, without the orbital moment, which opposes the spin and is usually as large or larger. The real moments on protactinium, and their order, may be quite different, or they may vanish.", "With moments on an open 5f shell, the gap in r²SCAN+rVV10 was typically one to two thirds of HSE06's in our tests, both without spin–orbit coupling, which may narrow them.", "With spin–orbit coupling a gap in r²SCAN+rVV10 is usually too narrow, so it needn't be nearer the real one than the gap without.", "r²SCAN+rVV10 can choose the wrong magnetic order, or give one to a crystal that really has none."], "caution": "The crystal's structure or ground state is in some doubt; see the notes after the results.", "values": {"is_altermagnet": false, "largest_spin_moment_within_a_sphere_μB": 1.08}, "structure": {"cell": {"a": 4.449, "b": 17.055, "c": 11.511}, "sites": [["Fr", "4c", 0, 0.2513, 0.25], ["Au", "4c", 0, 0.537, 0.25], ["Pa", "4a", 0, 0, 0], ["Te", "4c", 0, 0.9364, 0.25], ["Te", "8f", 0, 0.3764, 0.548]], "relaxed_in": "r²SCAN+rVV10", "starting_structure": "a guess, made by putting other elements into another crystal's structure, with its cell estimated from like compounds, by learned potentials and a fit to DFT's volumes"}, "ground_state": {"method": "r²SCAN+rVV10", "program": "dft", "energy_above_hull_meV_per_atom": 0, "magnetic_order": "antiferromagnetic"}, "notes_on_the_results": {"notes": ["In the calculated order, spins are opposed in all of the Pa–Pa pairs at 4.45 Å and in all at 5.76 Å. The real crystal's pattern can be another.", "It isn't an altermagnet, since a translation takes one spin's atoms to the other's, which makes the two spins' bands the same at every k-point. None of the orders that were searched is one.", "The remaining notes are on the crystal's structure and ground state.", "The ground state's band edges weren't searched for again with spin–orbit coupling, so its gap with that may be too wide."]}}